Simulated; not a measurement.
{"material": "amorphous Ta₀.₈Mg₀.₂O₁.₃₄N₀.₅₇ on GaN", "family": "amorphous insulators on GaN and silicon carbide", "design": {"channel": "GaN", "host": "Ta", "guest": "Mg", "share": 0.2, "nitrogen": 0.3}, "what": "one periodic stack of amorphous Ta₀.₈Mg₀.₂O₁.₃₄N₀.₅₇ and GaN(0001), with two interfaces", "formula": "Ga120Mg8Ta30H18N144O56", "method": "Quenched from the melt with the learned potential PET-MAD, and partly relaxed in r²SCAN with the channel's inner planes held. The barriers use this stack's line-up, HSE06 edges for the channel, and dielectric-dependent PBE0 edges for the vibrating glass. The channel is two mirrored halves, whose backs are capped with hydrogen and face each other across a gap.", "check_against_measurements": {"summary": "Barriers for holes were compared with 18 photoemission values from three groups, mostly of simple oxides on GaN. A change of insulator within one group's values was 0.63 eV off, against 1.03 eV for predicting no change, but among the metal oxides alone it was hardly better than predicting no change. Barriers for electrons failed the same check (1.6 eV off, no better than no change), and oxynitrides, the interface's own dipole and the other properties are unchecked.", "properties": {"barrier for holes": {"bar": "missed, with an error in a change of 0.63 eV, where 0.5 was allowed and predicting no change gives 1.03", "least_change_taken_as_resolved": "0.65 eV"}}, "failed": {"barrier for electrons": "an error in a change of 1.63 eV, against a bar of 0.50 and 1.60 for predicting no change"}}, "known_limit": "Against 12 measured cases on GaN and SiC, ten of this method's conduction edges were within about 0.8 eV, as often high as low. MgO's was about 3 eV too low, and that of an oxide of Al and Ti 1.5 eV too high. So a change in the barrier for electrons between insulators was no better than predicting none.", "caveats": ["By our own rule, a cell is partly crystallised if its cations' strongest Bragg peak is over half a perfect crystal's. Glassy ones have 0.15 to 0.4 of it, and some lie between.", "The hybrid's gaps of these glasses can miss those of real films by about 2 eV either way. Silica's is 9.9 eV against a measured 8.9 (Afanas'ev and Stesmans, 2000), and MgO's barriers on GaN are 2.3 eV for holes and 0.1 for electrons, against a measured 1.2 and 2.8 (Supardan and colleagues, 2019)."], "against_photoemission": "This very pair wasn't compared. In the check's Ta₂O₅ on GaN, the insulator's conduction edge over the channel's valence edge is 0.78 eV above one group's measured value, and the barrier for holes is 0.44 eV above one group's measured value. Nitrogen moves the valence edge, and this design may miss by another amount.", "quench_ps": 13.8, "partly_crystallised": false, "strongest_bragg_peak_of_the_cations": 0.379, "barriers_ev": {"electrons": 1.096, "holes": -0.333}, "r2scan_gap_at_one_k_point_ev": 1.512, "largest_force_left_ev_angstrom": 0.061, "structure_from_learned_potential": {"lattice_angstrom": [[9.567, 5.524, 0.0], [-9.567, 5.524, 0.0], [0.0, 0.0, 45.853]], "sites_fractional": [["Ga", 0.9986, 0.4988, 0.6108], ["Ga", 0.1645, 0.8357, 0.612], ["Ga", 0.9999, 0.0053, 0.6092], ["Ga", 0.1622, 0.3372, 0.6116], ["Ga", 0.3266, 0.6652, 0.6123], ["Ga", 0.3257, 0.1647, 0.6133], ["Ga", 0.4925, 0.4975, 0.6113], ["Ga", 0.6639, 0.8358, 0.6053], ["Ga", 0.4936, 0.0026, 0.6126], ["Ga", 0.6606, 0.3303, 0.6122], ["Ga", 0.8325, 0.6663, 0.6038], ["Ga", 0.8304, 0.1718, 0.6113], ["N", 0.1628, 0.6688, 0.5976], ["N", 0.3282, 0.001, 0.5972], ["N", 0.166, 0.1729, 0.5973], ["N", 0.3314, 0.5038, 0.5973], ["N", 0.4958, 0.8334, 0.5988], ["N", 0.4946, 0.3322, 0.5986], ["N", 0.6643, 0.6675, 0.598], ["N", 0.8301, 0.0025, 0.5979], ["N", 0.6603, 0.1641, 0.5974], ["N", 0.8288, 0.498, 0.5974], ["N", 0.9975, 0.8345, 0.5969], ["N", 0.9965, 0.3333, 0.5962], ["Ga", 0.1661, 0.6671, 0.5553], ["Ga", 0.333, 0.0008, 0.5552], ["Ga", 0.1685, 0.1691, 0.5551], ["Ga", 0.3323, 0.5003, 0.5551], ["Ga", 0.4971, 0.8335, 0.5548], ["Ga", 0.4988, 0.332, 0.5557], ["Ga", 0.6648, 0.6654, 0.5535], ["Ga", 0.8344, 0.0024, 0.5543], ["Ga", 0.6656, 0.166, 0.5553], ["Ga", 0.8329, 0.4972, 0.5543], ["Ga", 0.0023, 0.835, 0.554], ["Ga", 0.0003, 0.3334, 0.5546], ["N", 0.0, 0.5, 0.5413], ["N", 0.1667, 0.8333, 0.5413], ["N", 0.0, 0.0, 0.5413], ["N", 0.1667, 0.3333, 0.5413], ["N", 0.3333, 0.6667, 0.5413], ["N", 0.3333, 0.1667, 0.5413], ["N", 0.5, 0.5, 0.5413], ["N", 0.6667, 0.8333, 0.5413], ["N", 0.5, 0.0, 0.5413], ["N", 0.6667, 0.3333, 0.5413], ["N", 0.8333, 0.6667, 0.5413], ["N", 0.8333, 0.1667, 0.5413], ["Ga", 0.0, 0.5, 0.4986], ["Ga", 0.1667, 0.8333, 0.4986], ["Ga", 0.0, 0.0, 0.4986], ["Ga", 0.1667, 0.3333, 0.4986], ["Ga", 0.3333, 0.6667, 0.4986], ["Ga", 0.3333, 0.1667, 0.4986], ["Ga", 0.5, 0.5, 0.4986], ["Ga", 0.6667, 0.8333, 0.4986], ["Ga", 0.5, 0.0, 0.4986], ["Ga", 0.6667, 0.3333, 0.4986], ["Ga", 0.8333, 0.6667, 0.4986], ["Ga", 0.8333, 0.1667, 0.4986], ["N", 0.1667, 0.6667, 0.4847], ["N", 0.3333, 1.0, 0.4847], ["N", 0.1667, 0.1667, 0.4847], ["N", 0.3333, 0.5, 0.4847], ["N", 0.5, 0.8333, 0.4847], ["N", 0.5, 0.3333, 0.4847], ["N", 0.6667, 0.6667, 0.4847], ["N", 0.8333, 1.0, 0.4847], ["N", 0.6667, 0.1667, 0.4847], ["N", 0.8333, 0.5, 0.4847], ["N", 0.0, 0.8333, 0.4847], ["N", 1.0, 0.3333, 0.4847], ["Ga", 0.1667, 0.6667, 0.442], ["Ga", 0.3333, 1.0, 0.442], ["Ga", 0.1667, 0.1667, 0.442], ["Ga", 0.3333, 0.5, 0.442], ["Ga", 0.5, 0.8333, 0.442], ["Ga", 0.5, 0.3333, 0.442], ["Ga", 0.6667, 0.6667, 0.442], ["Ga", 0.8333, 1.0, 0.442], ["Ga", 0.6667, 0.1667, 0.442], ["Ga", 0.8333, 0.5, 0.442], ["Ga", 0.0, 0.8333, 0.442], ["Ga", 1.0, 0.3333, 0.442], ["N", 0.0, 0.5, 0.428], ["N", 0.1667, 0.8333, 0.428], ["N", 0.0, 0.0, 0.428], ["N", 0.1667, 0.3333, 0.428], ["N", 0.3333, 0.6667, 0.428], ["N", 0.3333, 0.1667, 0.428], ["N", 0.5, 0.5, 0.428], ["N", 0.6667, 0.8333, 0.428], ["N", 0.5, 0.0, 0.428], ["N", 0.6667, 0.3333, 0.428], ["N", 0.8333, 0.6667, 0.428], ["N", 0.8333, 0.1667, 0.428], ["Ga", 0.0, 0.5, 0.3853], ["Ga", 0.1667, 0.8333, 0.3853], ["Ga", 0.0, 0.0, 0.3853], ["Ga", 0.1667, 0.3333, 0.3853], ["Ga", 0.3333, 0.6667, 0.3853], ["Ga", 0.3333, 0.1667, 0.3853], ["Ga", 0.5, 0.5, 0.3853], ["Ga", 0.6667, 0.8333, 0.3853], ["Ga", 0.5, 0.0, 0.3853], ["Ga", 0.6667, 0.3333, 0.3853], ["Ga", 0.8333, 0.6667, 0.3853], ["Ga", 0.8333, 0.1667, 0.3853], ["N", 0.1667, 0.6667, 0.3714], ["N", 0.3333, 1.0, 0.3714], ["N", 0.1667, 0.1667, 0.3714], ["N", 0.3333, 0.5, 0.3714], ["N", 0.5, 0.8333, 0.3714], ["N", 0.5, 0.3333, 0.3714], ["N", 0.6667, 0.6667, 0.3714], ["N", 0.8333, 1.0, 0.3714], ["N", 0.6667, 0.1667, 0.3714], ["N", 0.8333, 0.5, 0.3714], ["N", 0.0, 0.8333, 0.3714], ["N", 1.0, 0.3333, 0.3714], ["H", 0.3333, 1.0, 0.3491], ["H", 0.1667, 0.1667, 0.3491], ["H", 0.3333, 0.5, 0.3491], ["H", 0.5, 0.8333, 0.3491], ["H", 0.6667, 0.6667, 0.3491], ["H", 0.6667, 0.1667, 0.3491], ["H", 0.8333, 0.5, 0.3491], ["H", 0.0, 0.8333, 0.3491], ["H", 1.0, 0.3333, 0.3491], ["Ga", 0.0, 0.5015, 0.0005], ["Ga", 0.1685, 0.8343, 0.0004], ["Ga", 0.9995, 0.9995, 0.001], ["Ga", 0.1684, 0.332, 0.0008], ["Ga", 0.3329, 0.6664, 0.9996], ["Ga", 0.3341, 0.1636, 0.9992], ["Ga", 0.499, 0.4974, 0.9998], ["Ga", 0.6663, 0.833, 0.0015], ["Ga", 0.4999, 0.9998, 0.9997], ["Ga", 0.6699, 0.3339, 0.0002], ["Ga", 0.8328, 0.6686, 0.9993], ["Ga", 0.8345, 0.1668, 0.9997], ["N", 0.1661, 0.6655, 0.0144], ["N", 0.3349, 0.0008, 0.0147], ["N", 0.1693, 0.1664, 0.0144], ["N", 0.3338, 0.4995, 0.0141], ["N", 0.4989, 0.8331, 0.0138], ["N", 0.5009, 0.3314, 0.0132], ["N", 0.6641, 0.6646, 0.0139], ["N", 0.8333, 0.0006, 0.015], ["N", 0.6677, 0.1667, 0.014], ["N", 0.834, 0.5006, 0.0142], ["N", 0.0004, 0.8334, 0.0139], ["N", 0.0016, 0.3346, 0.0135], ["Ga", 0.1666, 0.6664, 0.0567], ["Ga", 0.3337, 0.0004, 0.0567], ["Ga", 0.1673, 0.1666, 0.0567], ["Ga", 0.3336, 0.5001, 0.0565], ["Ga", 0.4994, 0.8334, 0.0565], ["Ga", 0.5, 0.3328, 0.0562], ["Ga", 0.6664, 0.6661, 0.0565], ["Ga", 0.8334, 0.0004, 0.057], ["Ga", 0.6667, 0.1666, 0.0564], ["Ga", 0.8335, 0.5001, 0.0566], ["Ga", 0.0001, 0.8332, 0.0565], ["Ga", 0.0001, 0.3334, 0.0565], ["N", 0.0, 0.5, 0.0706], ["N", 0.1667, 0.8333, 0.0706], ["N", 0.0, 0.0, 0.0706], ["N", 0.1667, 0.3333, 0.0706], ["N", 0.3333, 0.6667, 0.0706], ["N", 0.3333, 0.1667, 0.0706], ["N", 0.5, 0.5, 0.0706], ["N", 0.6667, 0.8333, 0.0706], ["N", 0.5, 0.0, 0.0706], ["N", 0.6667, 0.3333, 0.0706], ["N", 0.8333, 0.6667, 0.0706], ["N", 0.8333, 0.1667, 0.0706], ["Ga", 0.0, 0.5, 0.1133], ["Ga", 0.1667, 0.8333, 0.1133], ["Ga", 0.0, 0.0, 0.1133], ["Ga", 0.1667, 0.3333, 0.1133], ["Ga", 0.3333, 0.6667, 0.1133], ["Ga", 0.3333, 0.1667, 0.1133], ["Ga", 0.5, 0.5, 0.1133], ["Ga", 0.6667, 0.8333, 0.1133], ["Ga", 0.5, 0.0, 0.1133], ["Ga", 0.6667, 0.3333, 0.1133], ["Ga", 0.8333, 0.6667, 0.1133], ["Ga", 0.8333, 0.1667, 0.1133], ["N", 0.1667, 0.6667, 0.1272], ["N", 0.3333, 1.0, 0.1272], ["N", 0.1667, 0.1667, 0.1272], ["N", 0.3333, 0.5, 0.1272], ["N", 0.5, 0.8333, 0.1272], ["N", 0.5, 0.3333, 0.1272], ["N", 0.6667, 0.6667, 0.1272], ["N", 0.8333, 1.0, 0.1272], ["N", 0.6667, 0.1667, 0.1272], ["N", 0.8333, 0.5, 0.1272], ["N", 0.0, 0.8333, 0.1272], ["N", 1.0, 0.3333, 0.1272], ["Ga", 0.1667, 0.6667, 0.1699], ["Ga", 0.3333, 1.0, 0.1699], ["Ga", 0.1667, 0.1667, 0.1699], ["Ga", 0.3333, 0.5, 0.1699], ["Ga", 0.5, 0.8333, 0.1699], ["Ga", 0.5, 0.3333, 0.1699], ["Ga", 0.6667, 0.6667, 0.1699], ["Ga", 0.8333, 1.0, 0.1699], ["Ga", 0.6667, 0.1667, 0.1699], ["Ga", 0.8333, 0.5, 0.1699], ["Ga", 0.0, 0.8333, 0.1699], ["Ga", 1.0, 0.3333, 0.1699], ["N", 0.0, 0.5, 0.1839], ["N", 0.1667, 0.8333, 0.1839], ["N", 0.0, 0.0, 0.1839], ["N", 0.1667, 0.3333, 0.1839], ["N", 0.3333, 0.6667, 0.1839], ["N", 0.3333, 0.1667, 0.1839], ["N", 0.5, 0.5, 0.1839], ["N", 0.6667, 0.8333, 0.1839], ["N", 0.5, 0.0, 0.1839], ["N", 0.6667, 0.3333, 0.1839], ["N", 0.8333, 0.6667, 0.1839], ["N", 0.8333, 0.1667, 0.1839], ["Ga", 0.0, 0.5, 0.2266], ["Ga", 0.1667, 0.8333, 0.2266], ["Ga", 0.0, 0.0, 0.2266], ["Ga", 0.1667, 0.3333, 0.2266], ["Ga", 0.3333, 0.6667, 0.2266], ["Ga", 0.3333, 0.1667, 0.2266], ["Ga", 0.5, 0.5, 0.2266], ["Ga", 0.6667, 0.8333, 0.2266], ["Ga", 0.5, 0.0, 0.2266], ["Ga", 0.6667, 0.3333, 0.2266], ["Ga", 0.8333, 0.6667, 0.2266], ["Ga", 0.8333, 0.1667, 0.2266], ["N", 0.1667, 0.6667, 0.2405], ["N", 0.3333, 1.0, 0.2405], ["N", 0.1667, 0.1667, 0.2405], ["N", 0.3333, 0.5, 0.2405], ["N", 0.5, 0.8333, 0.2405], ["N", 0.5, 0.3333, 0.2405], ["N", 0.6667, 0.6667, 0.2405], ["N", 0.8333, 1.0, 0.2405], ["N", 0.6667, 0.1667, 0.2405], ["N", 0.8333, 0.5, 0.2405], ["N", 0.0, 0.8333, 0.2405], ["N", 1.0, 0.3333, 0.2405], ["H", 0.3333, 1.0, 0.2628], ["H", 0.1667, 0.1667, 0.2628], ["H", 0.3333, 0.5, 0.2628], ["H", 0.5, 0.8333, 0.2628], ["H", 0.6667, 0.6667, 0.2628], ["H", 0.6667, 0.1667, 0.2628], ["H", 0.8333, 0.5, 0.2628], ["H", 0.0, 0.8333, 0.2628], ["H", 1.0, 0.3333, 0.2628], ["Ta", 0.2912, 0.8626, 0.8169], ["O", 0.3955, 0.3697, 0.808], ["Ta", 0.6606, 0.3128, 0.8803], ["Ta", 0.7425, 0.4989, 0.7738], ["O", 0.917, 0.832, 0.81], ["O", 0.309, 0.1422, 0.653], ["Ta", 0.9823, 0.5673, 0.7218], ["Ta", 0.9981, 0.0232, 0.8813], ["Ta", 0.9616, 0.3275, 0.7609], ["O", 0.8379, 0.8843, 0.906], ["O", 0.5013, 0.636, 0.9098], ["O", 0.777, 0.4848, 0.8588], ["O", 0.8362, 0.2026, 0.6499], ["N", 0.7491, 0.9578, 0.6932], ["O", 0.498, 0.5249, 0.6502], ["N", 0.9979, 0.0229, 0.96], ["Ta", 0.8543, 0.6554, 0.8389], ["O", 0.2546, 0.687, 0.8216], ["O", 0.6643, 0.3241, 0.6515], ["O", 0.4701, 0.4704, 0.9595], ["O", 0.3024, 0.6786, 0.6521], ["O", 0.8399, 0.5059, 0.6941], ["O", 0.1683, 0.3801, 0.6499], ["O", 0.6985, 0.0278, 0.9121], ["O", 0.6747, 0.4786, 0.9093], ["N", 0.9735, 0.3298, 0.8023], ["O", 0.9178, 0.6119, 0.7996], ["N", 0.9136, 0.6764, 0.7452], ["Ta", 0.6664, 0.1513, 0.934], ["O", 0.4599, 0.8799, 0.7057], ["O", 0.4838, 0.343, 0.6973], ["Ta", 0.4871, 0.5039, 0.6903], ["O", 0.1546, 0.0054, 0.9081], ["Ta", 0.344, 0.2338, 0.8366], ["O", 0.7295, 0.7106, 0.8554], ["Ta", 0.1847, 0.6813, 0.9366], ["Ta", 0.3612, 0.5258, 0.9341], ["O", 0.4825, 0.951, 0.8087], ["Ta", 0.7906, 0.8445, 0.7147], ["O", 0.8037, 0.3276, 0.9095], ["Ta", 0.8214, 0.9907, 0.9389], ["N", 0.5967, 0.5361, 0.7582], ["N", 0.3473, 0.0974, 0.814], ["Mg", 0.3225, 0.9097, 0.7379], ["N", 0.5035, 0.0214, 0.9583], ["Mg", 0.0064, 0.3374, 0.9382], ["N", 0.1804, 0.4942, 0.9109], ["N", 0.8318, 0.1674, 0.9581], ["O", 0.6579, 0.6685, 0.7013], ["Mg", 0.684, 0.6773, 0.8971], ["N", 0.3204, 0.6471, 0.9585], ["O", 0.4563, 0.9838, 0.6517], ["Mg", 0.2, 0.4951, 0.8152], ["Mg", 0.4919, 0.1901, 0.6762], ["Mg", 0.2646, 0.4989, 0.7445], ["N", 0.3237, 0.1512, 0.9564], ["Ta", 0.6603, 0.0336, 0.719], ["O", 0.1606, 0.8495, 0.6523], ["Ta", 0.3162, 0.8339, 0.6774], ["O", 0.688, 0.8513, 0.9613], ["O", 0.6839, 0.34, 0.9586], ["N", 0.2015, 0.8499, 0.778], ["O", 0.0028, 0.311, 0.8619], ["N", 0.3422, 0.1522, 0.7522], ["Mg", 0.7738, 0.8702, 0.8277], ["Ta", 0.8331, 0.3384, 0.6744], ["Ta", 0.0092, 0.8013, 0.7769], ["O", 0.0363, 0.6672, 0.853], ["O", 0.1646, 0.1443, 0.7035], ["Ta", 0.5167, 0.557, 0.7922], ["O", 0.9657, 0.8788, 0.6985], ["O", 0.5964, 0.7593, 0.8025], ["O", 0.0195, 0.0065, 0.6478], ["O", 0.8239, 0.156, 0.7433], ["N", 0.025, 0.1689, 0.9088], ["Ta", 0.47, 0.1362, 0.779], ["O", 0.167, 0.1606, 0.8578], ["N", 0.9917, 0.386, 0.702], ["O", 0.4977, 0.302, 0.861], ["O", 0.168, 0.3206, 0.9594], ["O", 0.1017, 0.5201, 0.7519], ["N", 0.6255, 0.3081, 0.7839], ["O", 0.9846, 0.8486, 0.8664], ["O", 0.6653, 0.183, 0.6978], ["Ta", 0.1214, 0.8024, 0.8818], ["N", 0.5336, 0.0162, 0.7553], ["Ta", 0.8335, 0.52, 0.9362], ["O", 0.6906, 0.879, 0.7479], ["Ta", 0.8623, 0.2027, 0.8341], ["O", 0.3456, 0.5498, 0.7821], ["N", 0.2823, 0.8283, 0.9079], ["Ta", 0.159, 0.1522, 0.9387], ["O", 0.8447, 0.4114, 0.7514], ["O", 0.2776, 0.4464, 0.8504], ["N", 0.2029, 0.8357, 0.9603], ["O", 0.1302, 0.2904, 0.7539], ["O", 0.8811, 0.0414, 0.8531], ["Mg", 0.5014, 0.3338, 0.9358], ["Ta", 0.1738, 0.1467, 0.7437], ["O", 0.2623, 0.9151, 0.8548], ["Ta", 0.1645, 0.4963, 0.6796], ["N", 0.3183, 0.5028, 0.7027], ["Ta", 0.136, 0.9974, 0.6756], ["O", 0.9975, 0.5034, 0.9578], ["O", 0.6838, 0.5564, 0.811], ["N", 0.772, 0.0461, 0.8046], ["N", 0.5192, 0.169, 0.9094], ["O", 0.2819, 0.9717, 0.6992], ["N", 0.1623, 0.6765, 0.7004], ["N", 0.8237, 0.6452, 0.9592], ["O", 0.0274, 0.9725, 0.7564], ["Ta", 0.1743, 0.3611, 0.8831], ["O", 0.7141, 0.2181, 0.8512], ["Ta", 0.3469, 0.9981, 0.9353], ["Ta", 0.619, 0.9284, 0.7835], ["O", 0.0054, 0.6491, 0.9123], ["O", 0.3076, 0.3352, 0.9108], ["O", 0.9899, 0.4877, 0.6502]]}, "structure_after_r2scan": {"lattice_angstrom": [[9.567, 5.524, 0.0], [-9.567, 5.524, 0.0], [0.0, 0.0, 45.853]], "sites_fractional": [["Ga", 0.9991, 0.4963, 0.612], ["Ga", 0.1651, 0.8334, 0.6127], ["Ga", 0.0004, 0.0035, 0.6101], ["Ga", 0.163, 0.3344, 0.6118], ["Ga", 0.3274, 0.663, 0.6127], ["Ga", 0.3257, 0.1618, 0.6141], ["Ga", 0.4933, 0.4955, 0.6119], ["Ga", 0.6645, 0.8344, 0.6059], ["Ga", 0.4937, 0.0004, 0.6138], ["Ga", 0.6616, 0.3281, 0.6132], ["Ga", 0.8334, 0.6653, 0.6051], ["Ga", 0.8309, 0.1695, 0.6119], ["N", 0.163, 0.6664, 0.598], ["N", 0.3286, 0.9986, 0.5976], ["N", 0.1665, 0.1702, 0.5975], ["N", 0.3327, 0.5022, 0.5974], ["N", 0.4962, 0.832, 0.5989], ["N", 0.4954, 0.3302, 0.599], ["N", 0.665, 0.666, 0.598], ["N", 0.8312, 0.0006, 0.5978], ["N", 0.6605, 0.162, 0.5977], ["N", 0.8296, 0.4968, 0.5981], ["N", 0.9984, 0.833, 0.5973], ["N", 0.9972, 0.3317, 0.5964], ["Ga", 0.166, 0.6668, 0.5558], ["Ga", 0.333, 0.0005, 0.5558], ["Ga", 0.1686, 0.1688, 0.5555], ["Ga", 0.3325, 0.5002, 0.5554], ["Ga", 0.4972, 0.8336, 0.5553], ["Ga", 0.4988, 0.3316, 0.5563], ["Ga", 0.665, 0.6652, 0.5541], ["Ga", 0.8346, 0.0023, 0.5547], ["Ga", 0.6653, 0.1656, 0.5558], ["Ga", 0.8329, 0.4971, 0.555], ["Ga", 0.0022, 0.8347, 0.5545], ["Ga", 0.0002, 0.3332, 0.555], ["N", 0.0, 0.5, 0.5413], ["N", 0.1667, 0.8333, 0.5413], ["N", 0.0, 0.0, 0.5413], ["N", 0.1667, 0.3333, 0.5413], ["N", 0.3333, 0.6667, 0.5413], ["N", 0.3333, 0.1667, 0.5413], ["N", 0.5, 0.5, 0.5413], ["N", 0.6667, 0.8333, 0.5413], ["N", 0.5, 0.0, 0.5413], ["N", 0.6667, 0.3333, 0.5413], ["N", 0.8333, 0.6667, 0.5413], ["N", 0.8333, 0.1667, 0.5413], ["Ga", 0.0, 0.5, 0.4986], ["Ga", 0.1667, 0.8333, 0.4986], ["Ga", 0.0, 0.0, 0.4986], ["Ga", 0.1667, 0.3333, 0.4986], ["Ga", 0.3333, 0.6667, 0.4986], ["Ga", 0.3333, 0.1667, 0.4986], ["Ga", 0.5, 0.5, 0.4986], ["Ga", 0.6667, 0.8333, 0.4986], ["Ga", 0.5, 0.0, 0.4986], ["Ga", 0.6667, 0.3333, 0.4986], ["Ga", 0.8333, 0.6667, 0.4986], ["Ga", 0.8333, 0.1667, 0.4986], ["N", 0.1667, 0.6667, 0.4847], ["N", 0.3333, 1.0, 0.4847], ["N", 0.1667, 0.1667, 0.4847], ["N", 0.3333, 0.5, 0.4847], ["N", 0.5, 0.8333, 0.4847], ["N", 0.5, 0.3333, 0.4847], ["N", 0.6667, 0.6667, 0.4847], ["N", 0.8333, 1.0, 0.4847], ["N", 0.6667, 0.1667, 0.4847], ["N", 0.8333, 0.5, 0.4847], ["N", 0.0, 0.8333, 0.4847], ["N", 1.0, 0.3333, 0.4847], ["Ga", 0.1667, 0.6667, 0.442], ["Ga", 0.3333, 1.0, 0.442], ["Ga", 0.1667, 0.1667, 0.442], ["Ga", 0.3333, 0.5, 0.442], ["Ga", 0.5, 0.8333, 0.442], ["Ga", 0.5, 0.3333, 0.442], ["Ga", 0.6667, 0.6667, 0.442], ["Ga", 0.8333, 1.0, 0.442], ["Ga", 0.6667, 0.1667, 0.442], ["Ga", 0.8333, 0.5, 0.442], ["Ga", 0.0, 0.8333, 0.442], ["Ga", 1.0, 0.3333, 0.442], ["N", 0.0, 0.5, 0.428], ["N", 0.1667, 0.8333, 0.428], ["N", 0.0, 0.0, 0.428], ["N", 0.1667, 0.3333, 0.428], ["N", 0.3333, 0.6667, 0.428], ["N", 0.3333, 0.1667, 0.428], ["N", 0.5, 0.5, 0.428], ["N", 0.6667, 0.8333, 0.428], ["N", 0.5, 0.0, 0.428], ["N", 0.6667, 0.3333, 0.428], ["N", 0.8333, 0.6667, 0.428], ["N", 0.8333, 0.1667, 0.428], ["Ga", 0.0, 0.5, 0.3853], ["Ga", 0.1667, 0.8333, 0.3853], ["Ga", 0.0, 0.0, 0.3853], ["Ga", 0.1667, 0.3333, 0.3853], ["Ga", 0.3333, 0.6667, 0.3853], ["Ga", 0.3333, 0.1667, 0.3853], ["Ga", 0.5, 0.5, 0.3853], ["Ga", 0.6667, 0.8333, 0.3853], ["Ga", 0.5, 0.0, 0.3853], ["Ga", 0.6667, 0.3333, 0.3853], ["Ga", 0.8333, 0.6667, 0.3853], ["Ga", 0.8333, 0.1667, 0.3853], ["N", 0.1667, 0.6667, 0.3714], ["N", 0.3333, 1.0, 0.3714], ["N", 0.1667, 0.1667, 0.3714], ["N", 0.3333, 0.5, 0.3714], ["N", 0.5, 0.8333, 0.3714], ["N", 0.5, 0.3333, 0.3714], ["N", 0.6667, 0.6667, 0.3714], ["N", 0.8333, 1.0, 0.3714], ["N", 0.6667, 0.1667, 0.3714], ["N", 0.8333, 0.5, 0.3714], ["N", 0.0, 0.8333, 0.3714], ["N", 1.0, 0.3333, 0.3714], ["H", 0.3333, 1.0, 0.3491], ["H", 0.1667, 0.1667, 0.3491], ["H", 0.3333, 0.5, 0.3491], ["H", 0.5, 0.8333, 0.3491], ["H", 0.6667, 0.6667, 0.3491], ["H", 0.6667, 0.1667, 0.3491], ["H", 0.8333, 0.5, 0.3491], ["H", 0.0, 0.8333, 0.3491], ["H", 1.0, 0.3333, 0.3491], ["Ga", 0.0024, 0.5028, 0.0003], ["Ga", 0.1716, 0.8359, 0.0006], ["Ga", 0.0016, 0.0001, 0.0013], ["Ga", 0.1705, 0.3342, 0.0019], ["Ga", 0.3359, 0.6667, 0.9999], ["Ga", 0.3366, 0.1643, 0.999], ["Ga", 0.5009, 0.4983, 0.9997], ["Ga", 0.6692, 0.8345, 0.0016], ["Ga", 0.5034, 0.002, 0.9999], ["Ga", 0.6734, 0.3361, 0.9998], ["Ga", 0.8359, 0.6698, 0.9991], ["Ga", 0.8373, 0.168, 0.9998], ["N", 0.1687, 0.6663, 0.0144], ["N", 0.3381, 0.0023, 0.0148], ["N", 0.1717, 0.1677, 0.0145], ["N", 0.3367, 0.5005, 0.0145], ["N", 0.5017, 0.8344, 0.0138], ["N", 0.5038, 0.3325, 0.013], ["N", 0.6669, 0.6656, 0.0137], ["N", 0.8357, 0.0019, 0.0152], ["N", 0.6711, 0.1691, 0.0141], ["N", 0.837, 0.5022, 0.0142], ["N", 0.0031, 0.8343, 0.0141], ["N", 0.0038, 0.3363, 0.0138], ["Ga", 0.1668, 0.6665, 0.0566], ["Ga", 0.3341, 0.0007, 0.0567], ["Ga", 0.1678, 0.1666, 0.0567], ["Ga", 0.3341, 0.5005, 0.0568], ["Ga", 0.4999, 0.8337, 0.0565], ["Ga", 0.5004, 0.3328, 0.056], ["Ga", 0.6668, 0.6662, 0.0564], ["Ga", 0.8338, 0.0007, 0.057], ["Ga", 0.6671, 0.167, 0.0564], ["Ga", 0.8338, 0.5003, 0.0565], ["Ga", 0.0003, 0.8331, 0.0565], ["Ga", 0.0001, 0.3338, 0.0565], ["N", 0.0, 0.5, 0.0706], ["N", 0.1667, 0.8333, 0.0706], ["N", 0.0, 0.0, 0.0706], ["N", 0.1667, 0.3333, 0.0706], ["N", 0.3333, 0.6667, 0.0706], ["N", 0.3333, 0.1667, 0.0706], ["N", 0.5, 0.5, 0.0706], ["N", 0.6667, 0.8333, 0.0706], ["N", 0.5, 0.0, 0.0706], ["N", 0.6667, 0.3333, 0.0706], ["N", 0.8333, 0.6667, 0.0706], ["N", 0.8333, 0.1667, 0.0706], ["Ga", 0.0, 0.5, 0.1133], ["Ga", 0.1667, 0.8333, 0.1133], ["Ga", 0.0, 0.0, 0.1133], ["Ga", 0.1667, 0.3333, 0.1133], ["Ga", 0.3333, 0.6667, 0.1133], ["Ga", 0.3333, 0.1667, 0.1133], ["Ga", 0.5, 0.5, 0.1133], ["Ga", 0.6667, 0.8333, 0.1133], ["Ga", 0.5, 0.0, 0.1133], ["Ga", 0.6667, 0.3333, 0.1133], ["Ga", 0.8333, 0.6667, 0.1133], ["Ga", 0.8333, 0.1667, 0.1133], ["N", 0.1667, 0.6667, 0.1272], ["N", 0.3333, 1.0, 0.1272], ["N", 0.1667, 0.1667, 0.1272], ["N", 0.3333, 0.5, 0.1272], ["N", 0.5, 0.8333, 0.1272], ["N", 0.5, 0.3333, 0.1272], ["N", 0.6667, 0.6667, 0.1272], ["N", 0.8333, 1.0, 0.1272], ["N", 0.6667, 0.1667, 0.1272], ["N", 0.8333, 0.5, 0.1272], ["N", 0.0, 0.8333, 0.1272], ["N", 1.0, 0.3333, 0.1272], ["Ga", 0.1667, 0.6667, 0.1699], ["Ga", 0.3333, 1.0, 0.1699], ["Ga", 0.1667, 0.1667, 0.1699], ["Ga", 0.3333, 0.5, 0.1699], ["Ga", 0.5, 0.8333, 0.1699], ["Ga", 0.5, 0.3333, 0.1699], ["Ga", 0.6667, 0.6667, 0.1699], ["Ga", 0.8333, 1.0, 0.1699], ["Ga", 0.6667, 0.1667, 0.1699], ["Ga", 0.8333, 0.5, 0.1699], ["Ga", 0.0, 0.8333, 0.1699], ["Ga", 1.0, 0.3333, 0.1699], ["N", 0.0, 0.5, 0.1839], ["N", 0.1667, 0.8333, 0.1839], ["N", 0.0, 0.0, 0.1839], ["N", 0.1667, 0.3333, 0.1839], ["N", 0.3333, 0.6667, 0.1839], ["N", 0.3333, 0.1667, 0.1839], ["N", 0.5, 0.5, 0.1839], ["N", 0.6667, 0.8333, 0.1839], ["N", 0.5, 0.0, 0.1839], ["N", 0.6667, 0.3333, 0.1839], ["N", 0.8333, 0.6667, 0.1839], ["N", 0.8333, 0.1667, 0.1839], ["Ga", 0.0, 0.5, 0.2266], ["Ga", 0.1667, 0.8333, 0.2266], ["Ga", 0.0, 0.0, 0.2266], ["Ga", 0.1667, 0.3333, 0.2266], ["Ga", 0.3333, 0.6667, 0.2266], ["Ga", 0.3333, 0.1667, 0.2266], ["Ga", 0.5, 0.5, 0.2266], ["Ga", 0.6667, 0.8333, 0.2266], ["Ga", 0.5, 0.0, 0.2266], ["Ga", 0.6667, 0.3333, 0.2266], ["Ga", 0.8333, 0.6667, 0.2266], ["Ga", 0.8333, 0.1667, 0.2266], ["N", 0.1667, 0.6667, 0.2405], ["N", 0.3333, 1.0, 0.2405], ["N", 0.1667, 0.1667, 0.2405], ["N", 0.3333, 0.5, 0.2405], ["N", 0.5, 0.8333, 0.2405], ["N", 0.5, 0.3333, 0.2405], ["N", 0.6667, 0.6667, 0.2405], ["N", 0.8333, 1.0, 0.2405], ["N", 0.6667, 0.1667, 0.2405], ["N", 0.8333, 0.5, 0.2405], ["N", 0.0, 0.8333, 0.2405], ["N", 1.0, 0.3333, 0.2405], ["H", 0.3333, 1.0, 0.2628], ["H", 0.1667, 0.1667, 0.2628], ["H", 0.3333, 0.5, 0.2628], ["H", 0.5, 0.8333, 0.2628], ["H", 0.6667, 0.6667, 0.2628], ["H", 0.6667, 0.1667, 0.2628], ["H", 0.8333, 0.5, 0.2628], ["H", 0.0, 0.8333, 0.2628], ["H", 1.0, 0.3333, 0.2628], ["Ta", 0.2682, 0.8242, 0.8207], ["O", 0.3932, 0.357, 0.8053], ["Ta", 0.6735, 0.3204, 0.8795], ["Ta", 0.7414, 0.4741, 0.7759], ["O", 0.9174, 0.8253, 0.81], ["O", 0.3088, 0.1354, 0.6536], ["Ta", 0.9848, 0.5566, 0.7233], ["Ta", 0.0053, 0.0125, 0.881], ["Ta", 0.9693, 0.314, 0.7614], ["O", 0.8414, 0.8827, 0.9065], ["O", 0.5089, 0.6403, 0.9098], ["O", 0.8108, 0.4963, 0.8612], ["O", 0.8346, 0.1886, 0.6505], ["N", 0.7458, 0.9439, 0.695], ["O", 0.5079, 0.5237, 0.6507], ["N", 0.0032, 0.0228, 0.9604], ["Ta", 0.8638, 0.6576, 0.8386], ["O", 0.2702, 0.6647, 0.8235], ["O", 0.6664, 0.3146, 0.6522], ["O", 0.4739, 0.4721, 0.9596], ["O", 0.3049, 0.6721, 0.6524], ["O", 0.8405, 0.4887, 0.6957], ["O", 0.1729, 0.3705, 0.6501], ["O", 0.7071, 0.0321, 0.9125], ["O", 0.6823, 0.4817, 0.9089], ["N", 0.9846, 0.3161, 0.803], ["O", 0.9171, 0.6012, 0.7996], ["N", 0.9224, 0.6702, 0.7445], ["Ta", 0.6774, 0.1576, 0.9344], ["O", 0.4593, 0.8742, 0.7063], ["O", 0.4833, 0.3315, 0.6979], ["Ta", 0.4913, 0.4946, 0.6906], ["O", 0.1635, 0.9879, 0.9057], ["Ta", 0.3514, 0.2375, 0.8373], ["O", 0.7332, 0.7057, 0.855], ["Ta", 0.193, 0.6881, 0.9381], ["Ta", 0.3672, 0.5282, 0.9334], ["O", 0.4648, 0.9327, 0.8092], ["Ta", 0.7905, 0.8339, 0.7169], ["O", 0.8151, 0.3319, 0.9105], ["Ta", 0.8277, 0.9913, 0.9387], ["N", 0.606, 0.5182, 0.759], ["N", 0.3417, 0.0886, 0.8175], ["Mg", 0.3256, 0.9182, 0.7396], ["N", 0.5125, 0.0271, 0.9588], ["Mg", 0.0068, 0.3416, 0.9361], ["N", 0.1882, 0.4861, 0.9102], ["N", 0.8398, 0.17, 0.9583], ["O", 0.659, 0.6565, 0.7037], ["Mg", 0.6895, 0.6784, 0.8963], ["N", 0.325, 0.6453, 0.959], ["O", 0.4552, 0.9796, 0.6527], ["Mg", 0.2149, 0.475, 0.8143], ["Mg", 0.4937, 0.1801, 0.6762], ["Mg", 0.2691, 0.4913, 0.7443], ["N", 0.3273, 0.152, 0.9564], ["Ta", 0.6602, 0.0211, 0.7211], ["O", 0.1579, 0.8409, 0.6529], ["Ta", 0.3143, 0.8232, 0.6787], ["O", 0.6948, 0.8545, 0.9616], ["O", 0.6929, 0.3456, 0.9586], ["N", 0.1981, 0.8316, 0.7805], ["O", 0.0106, 0.3031, 0.8627], ["N", 0.3437, 0.1251, 0.7549], ["Mg", 0.7744, 0.864, 0.8277], ["Ta", 0.8347, 0.3242, 0.6759], ["Ta", 0.0101, 0.7901, 0.7771], ["O", 0.075, 0.7125, 0.8451], ["O", 0.1721, 0.1338, 0.7052], ["Ta", 0.5245, 0.5459, 0.792], ["O", 0.966, 0.872, 0.6992], ["O", 0.6004, 0.746, 0.8034], ["O", 0.0172, 0.0012, 0.6487], ["O", 0.8283, 0.1463, 0.744], ["N", 0.0348, 0.1616, 0.9091], ["Ta", 0.4682, 0.1141, 0.7843], ["O", 0.1762, 0.1542, 0.8598], ["N", 0.9958, 0.3689, 0.7022], ["O", 0.5155, 0.3102, 0.86], ["O", 0.1712, 0.3227, 0.9605], ["O", 0.105, 0.5078, 0.7521], ["N", 0.6265, 0.2872, 0.7887], ["O", 0.9816, 0.8339, 0.8683], ["O", 0.6692, 0.1727, 0.6993], ["Ta", 0.1474, 0.8211, 0.883], ["N", 0.5331, 0.0011, 0.7569], ["Ta", 0.845, 0.5266, 0.9351], ["O", 0.6923, 0.87, 0.75], ["Ta", 0.8677, 0.1943, 0.8344], ["O", 0.3587, 0.5478, 0.7808], ["N", 0.2998, 0.831, 0.9099], ["Ta", 0.165, 0.1631, 0.941], ["O", 0.8504, 0.3997, 0.753], ["O", 0.2909, 0.4237, 0.8499], ["N", 0.2084, 0.8398, 0.9607], ["O", 0.1403, 0.2826, 0.7555], ["O", 0.8937, 0.0361, 0.8525], ["Mg", 0.506, 0.3373, 0.9347], ["Ta", 0.1846, 0.1378, 0.7453], ["O", 0.3012, 0.9176, 0.8587], ["Ta", 0.1664, 0.4856, 0.6798], ["N", 0.3225, 0.4948, 0.7025], ["Ta", 0.1337, 0.9893, 0.6763], ["O", 0.0036, 0.5055, 0.9577], ["O", 0.6839, 0.5412, 0.8128], ["N", 0.756, 0.0346, 0.8075], ["N", 0.5283, 0.1732, 0.9099], ["O", 0.2756, 0.9574, 0.7], ["N", 0.1624, 0.661, 0.7002], ["N", 0.8377, 0.6489, 0.9591], ["O", 0.0345, 0.9653, 0.7571], ["Ta", 0.1798, 0.3495, 0.883], ["O", 0.7269, 0.2226, 0.8522], ["Ta", 0.3611, 0.006, 0.9346], ["Ta", 0.6057, 0.9105, 0.7858], ["O", 0.0215, 0.6535, 0.9104], ["O", 0.3182, 0.3338, 0.9122], ["O", 0.99, 0.4761, 0.651]]}, "definitions": "The barrier for holes is the channel's valence edge less the insulator's, and that for electrons is the insulator's conduction edge less the channel's. By our own rule, the glass's valence edge passes over one filled level for every 20 anions, which in oxides usually puts it 0.2 to 0.7 eV under the highest, and with nitrogen can put it further. Its conduction edge passes over up to as many empty levels that are spread over fewer than ten atoms.", "run_times": ["r²SCAN and HSE06 on the channel's crystal (4 atoms): 11 s on 16 vCPUs (Intel Xeon).", "melt, quench and vibrations of the glass with PET-MAD, 6 runs (102 atoms): 1,471 to 2,422 s each on 4 vCPUs (AMD EPYC, Intel Xeon).", "r²SCAN relaxation of the glass in the DFT code, 6 runs (102 atoms): 153 to 672 s each on 16 vCPUs (AMD EPYC, Intel Xeon).", "levels of the glass in the DFT code, once with HSE06 and twice with dielectric-dependent PBE0, 6 runs (102 atoms): 241 to 508 s each on 16 vCPUs (AMD EPYC, Intel Xeon).", "melt and quench of the insulator on the channel with PET-MAD, 10 runs (286 atoms): 893 to 1,789 s each on 16 vCPUs (AMD EPYC, Intel Xeon).", "r²SCAN relaxation of the stack in the DFT code, 10 runs (376 atoms): 402 to 567 s each on 16 vCPUs (AMD EPYC, Intel Xeon)."]}